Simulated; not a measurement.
{"formula": "Ti3Ni4Bi2Sb2", "space_group": "I-42m", "property": "band gap", "method": {"name": "HSE06, without phonons or spin–orbit coupling, but for the values that name the coupling", "program": "dft", "known_error": "In our tests on eight compounds of Cr, Fe, Co or Ni without moments, HSE06's gap was always wider than the measured one, by 0.5 to 2.3 eV, about as much as it lay above plain r²SCAN's."}, "notes": ["HSE06's band edges were sought on its k-mesh, at points where the ground state's bands lie at or near their edges, and where its own levels pointed to a narrower gap. So a place that symmetry doesn't fix is usually taken from those bands, and is only rough.", "The change that spin–orbit coupling makes to the gap is from HSE06 made self-consistent with it.", "Coordinates of k are in the reciprocal axes of the conventional cell."], "values": {"band_gap_eV": 0.68, "gap_type": "indirect", "valence_top_at": "zone-boundary point k = (0.5, 0.5, 0)", "conduction_bottom_at": "near k = (0.08, 0, 1)", "least_direct_gap_eV": 1.14, "least_direct_gap_at": "Γ", "band_gap_with_spin_orbit_eV": 0.63, "least_direct_gap_with_spin_orbit_eV": 1.11}, "structure": {"cell": {"a": 5.929, "c": 11.845}, "sites": [["Ti", "2a", 0, 0, 0], ["Ti", "4d", 0, 0.5, 0.25], ["Ni", "8i", 0.2351, 0.2351, 0.134], ["Bi", "4c", 0, 0.5, 0], ["Sb", "4e", 0, 0, 0.2635]], "relaxed_in": "r²SCAN", "starting_structure": "a calculated one from the Open Quantum Materials Database"}, "ground_state": {"method": "r²SCAN", "program": "dft", "energy_above_hull_meV_per_atom": 0, "band_gap_eV": 0.61, "band_gap_with_spin_orbit_eV": 0.57, "magnetic_order": "none"}, "notes_on_the_results": {"notes": ["The coupling changes the ground state's gap, and its direct gaps on average, by so little that the bands are taken not to be inverted by it."]}, "run_times": {"this_property": ["HSE06 single point with band energies (11 atoms, 75 k-points, bands at 6 k-points): 68 s on 16 vCPUs (AMD EPYC).", "HSE06+SOC single point with band energies (11 atoms, 75 k-points, bands at 4 k-points): 5.7 min on 32 vCPUs (AMD EPYC).", "Together these used 3.3 vCPU-hours."]}}